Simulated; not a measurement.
{"formula": "Ca3Al", "space_group": "Pnma", "property": "plasma frequency and Fermi velocity", "method": {"name": "r²SCAN", "program": "The DFT code and BoltzTraP2 26.3.1", "known_error": "In our tests on 28 metals, its plasma frequencies missed the measured ones by 13% in the median and were mostly too high, most of all in the magnets Fe and FeSn, at 1.7 and 2.6 times the measured."}, "notes": ["BoltzTraP2 interpolated the bands from 777 irreducible k-points. The sums over the Fermi surface are at 300 K, without spin–orbit coupling. The plasma frequency is Drude's, unscreened. All electrons are taken to have one mean free path λ, which isn't calculated. Correlations that make electrons heavier are left out.", "These are the figures of the magnetic order that is given, and can change much with that order."], "caution": "Some of these results are doubtful; see the notes after them.", "values": {"plasma_frequency_eV": 1.07, "rms_fermi_velocity_1e5_m_per_s": 2.3, "resistivity_times_mean_free_path_1e-16_ohm_m2": 106, "lowest_plasma_frequency_eV": 0.68, "highest_plasma_frequency_eV": 1.44, "resistivity_times_mean_free_path_along_best_axis_1e-16_ohm_m2": 67.4, "resistivity_times_mean_free_path_along_worst_axis_1e-16_ohm_m2": 210}, "structure": {"cell": {"a": 8.877, "b": 9.876, "c": 6.381}, "sites": [["Ca", "4c", 0.0298, 0.25, 0.0968], ["Ca", "8d", 0.1698, 0.0621, 0.6274], ["Al", "4c", 0.3741, 0.25, 0.9425]], "relaxed_in": "r²SCAN", "starting_structure": "a calculated one from the Alexandria database"}, "ground_state": {"method": "r²SCAN", "program": "dft", "energy_above_hull_meV_per_atom": 29, "magnetic_order": "antiferromagnetic"}, "notes_on_the_results": {"notes": ["The plasma frequency is 1.44 eV along c, 0.96 along a and 0.68 along b, with a root mean square of 1.07. On their own k-mesh, these sums have 0.29 states per eV and atom at the Fermi level.", "The resistivity times λ is 67.4 × 10⁻¹⁶ Ω m² along c, 115 along a and 210 along b, with a harmonic mean of 106.", "In this method it has few carriers, whose number rests on a slight overlap of the bands, so these figures are only rough.", "The remaining notes are on the crystal's structure and ground state.", "Each spin is spread over several atoms or lies between them. The spin density's absolute value adds up to 0.82 μB per formula unit, and the moments within atomic spheres, without their signs, to 0.04. The state that counts as parallel spins has a net moment of 0.96 μB per formula unit. DFT often gives a metal weak moments that the real one lacks, so this one's may not be real."]}, "run_times": {"this_property": ["r²SCAN single point with band energies, 7 runs (16 atoms, 180 k-points, spin-polarised): from 1.8 min (bands at 117 k-points) to 8.0 min (bands at 777 k-points) on 16 vCPUs (Intel Xeon), summing to 25 min.", "BoltzTraP2, band interpolation and Boltzmann transport, 4 runs (16 atoms, 20 bands): from 4 s (46 irreducible k-points) to 9 s (777 irreducible k-points) on 16 vCPUs, summing to 21 s.", "Together these used 6.7 vCPU-hours."]}}